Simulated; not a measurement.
{"formula": "Ba6Ru2ON6", "space_group": "R-3", "property": "Mössbauer parameters", "of": {"nucleus": "99Ru"}, "method": {"name": "r²SCAN", "program": "dft", "known_error": "In our tests its isomer shifts missed 11 measured ones by 0.06 mm/s on average, of a range of 1.9."}, "notes": ["The parameters are for atoms at rest. Velocities are for the γ ray of 89.4 keV. The coupling is eQVzz, for the excited level's tabulated quadrupole moment Q of +231 mb (Stone, IAEA, INDC(NDS)-0833, 2021).", "The hyperfine field rests on the calculated magnetic order, leaves out its orbital and dipolar parts, which can be as large, and isn't given as a value. In our tests on two oxides, with parallel spins, it was 0.9 and 2.9 times the measured one.", "The isomer shift is against Ru metal, from the density at the nucleus by a straight line that is fitted to the measured shifts of 11 sites. Four of those are complex ions, which we calculated in salts of our own choice. We haven't compared this nucleus's calculated couplings with measured ones.", "The gradients are those of the magnetic state, whose order, uneven filling of the orbitals or slight distortion can give a site a gradient or an asymmetry that the structure's symmetry forbids.", "The gradient at Ru depends on how its open d shell is filled, which spin–orbit coupling, left out here, can change. In our tests on four salts of Fe with nearly degenerate d orbitals, the splittings were mostly 1.6 to 3 times too large.", "The remaining notes are on the crystal's structure and ground state.", "r²SCAN can give a metal moments that are too large, or that the real one lacks, and can choose the wrong order."], "caution": "The crystal's structure or ground state is in some doubt; see the notes after the results.", "structure": {"cell": {"a": 8.046, "c": 17.295}, "sites": [["Ba", "18f", 0.016, 0.4289, 0.7478], ["Ru", "6c", 0, 0, 0.2492], ["O", "3a", 0, 0, 0], ["N", "18f", 0.0088, 0.2301, 0.2478]], "relaxed_in": "r²SCAN", "starting_structure": "a calculated one, made by putting other elements into a structure from the Materials Project or the Crystallography Open Database and relaxing it with the learned potential PET-OMat"}, "values": {"sites": {"Ru": {"isomer_shift_mm_per_s": 0.54, "quadrupole_coupling_mm_per_s": 0.38, "Vzz_1e21_V_per_m2": 4.91, "asymmetry": 0, "Vzz_axis": "along c", "contact_hyperfine_field_T": null}}}, "ground_state": {"method": "r²SCAN", "program": "dft", "energy_above_hull_meV_per_atom": 0, "magnetic_order": "antiferromagnetic"}, "notes_on_the_results": {"notes": ["At Ru the calculation gives a contact hyperfine field of size 15.9 T.", "By Löwdin's projections, Ru's d orbitals hold 6.63 electrons, and dxy + dx²−y² − (dxz + dyz)/2 − dz² is −0.78, with z along the axis of Vzz. These counts move charge from anions to cations, so they compare only between sites with like neighbours, and to about 0.03 electron. A positive imbalance makes Vzz more positive, but uneven p orbitals, which aren't counted, often outweigh it.", "The remaining notes are on the crystal's structure and ground state.", "The ground state's Fermi level lies about 0.2 eV below a gap of about 0.6 eV, with 2 holes between them for every 30 atoms.", "The ground state leaves out spin–orbit coupling, which is strong on Ru, and can change or remove the moments, and with them the order and any gap."]}, "run_times": {"this_property": ["r²SCAN single point with electric field gradients, 2 runs (30 atoms, spin-polarised): 30 s (81 k-points) and 62 s (196 k-points) on 16 vCPUs (AMD EPYC).", "r²SCAN single point (30 atoms, 200 k-points, spin-polarised): 78 s on 16 vCPUs (AMD EPYC).", "Together these used 45 vCPU-minutes."]}}